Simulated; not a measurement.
{"formula": "NaNO2", "space_group": "Imm2", "property": "the optical frequencies, with the atoms that move in each", "method": {"name": "lattice dynamics at Γ, starting from the crystal as relaxed in MS2", "program": "VASP 6.6.1", "run_in": "MS2", "as_run": ["VASP calculated the vibrations at Γ from displacements in MS2, for the relaxed crystal."], "in_general": "The harmonic frequencies at the zone centre of the primitive cell are calculated in the ground state's own method and magnetic order, for a metal or an insulator. They leave out the longitudinal shift, anharmonicity and the rest of the zone, so they can't show that a crystal is stable. Against 15 or more crystals' measurements, r²SCAN's and HSE06's highest frequency was typically 2 or 3% off, more if soft. Our DFT code gives the force constants, or VASP the forces on displaced atoms, from which our own scripts take them. The scripts impose the crystal's symmetry and the acoustic sum rule, and find the modes."}, "notes": ["VASP calculated the vibrations at Γ from displacements in MS2, for the relaxed crystal."], "structure": {"cell": {"a": 3.527, "b": 5.382, "c": 5.514}, "sites": [["Na", "2a", 0, 0, 0], ["N", "2a", 0, 0, 0.464], ["O", "4d", 0, 0.1964, 0.5882]], "relaxed_in": "MS2", "starting_structure": "a measured one from the Crystallography Open Database"}, "values": {"lowest_optical_vibration_at_Γ_in_cm⁻¹": 129, "highest_vibration_at_Γ_without_the_longitudinal_shift_in_cm⁻¹": 1354}, "notes_on_the_results": {"notes": ["Optical vibrations at Γ in cm⁻¹, each with the element that has the largest share of its kinetic energy: 129 (100% O), 154 (62% Na), 163 (54% O), 209 (63% O), 213 (67% Na), 250 (51% N), 834 (82% O), 1242 (64% N), 1354 (53% N). In a polar crystal these are the transverse frequencies.", "Each element's frequency in cm⁻¹, if one of its atoms moved in every primitive cell, all in step, with the other atoms held, as a root mean square over sites and directions: Na 156, N 840 and O 591. That leaves out the forces between an atom and its own copies, the nearest 3.5 Å away, so an atom that moved alone could be far faster. The root mean square of all the frequencies at Γ, with the three acoustic ones as zero, is 598 cm⁻¹."]}, "run_times": {"this_calculation": ["VASP, MS2 forces in one displaced cell for Γ phonons, 12 runs (4 atoms, 180 k-points): 24 to 73 s each on 16 vCPUs (AMD EPYC), summing to 7.0 min."]}}